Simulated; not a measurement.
{"formula": "Zr3Ag", "space_group": "Pm-3n", "property": "Bader charges", "method": {"name": "r²SCAN, with Bader's analysis of the density", "program": "our DFT code", "known_error": "In our tests on over 100 crystals, our DFT code's and VASP's mean charges of an element differed by 0.01 e in the median, and by about 0.3 e at most, in perchlorates, where our DFT code's match a calculation with all the electrons."}, "notes": ["A Bader charge is not an oxidation state: in a salt it's usually smaller, and in an alloy it also counts how the atoms share the space.", "Our own script averages the atoms' charges, and gives any maximum of the density on a bond between two like atoms of a non-metal or metalloid to those atoms.", "Electrons between the atoms, as in an electride, count as an atom's unless the density has a maximum there."], "values": {"mean_charges_e": {"Zr": 0.61, "Ag": -1.83}, "mean_basin_volumes_Å3": {"Zr": 19.4, "Ag": 27.1}}, "structure": {"cell": {"a": 5.547}, "sites": [["Zr", "6c", 0.25, 0, 0.5], ["Ag", "2a", 0, 0, 0]], "relaxed_in": "r²SCAN", "starting_structure": "a calculated one from the Alexandria database"}, "ground_state": {"method": "r²SCAN", "program": "our DFT code", "energy_above_hull_meV_per_atom": 65, "magnetic_order": "none"}, "run_times": {"this_property": ["Our DFT code, r²SCAN single point with Bader charges (8 atoms, 500 k-points): 13 s on 4 vCPUs (Intel Xeon)."]}}